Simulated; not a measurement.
{"title": "First ligand exchange, on α-cristobalite SiO₂(101) with 4.9 NH₂ per nm²: AlMe₂(OiPr) monomer binds at N–H and loses Me as CH₄", "sort": "first ligand exchange", "process": "Steps of this sort occur in a precursor's half-cycle of atomic layer deposition. These molecules and this surface are one of many combinations that were calculated for comparison, and need not be a working process.", "equation": "N–H* + AlMe₂(OiPr) → N–AlMe(OiPr)* + CH₄", "notation": "A star marks what is bound to the surface. Me is methyl and OiPr is isopropoxo. AlMe₂(OiPr) arrives as a monomer. Such compounds can form dimers or chains, and the energies leave out what it takes to part those.", "surface": "α-cristobalite SiO₂(101) with 4.9 NH₂ per nm²", "molecules": ["AlMe₂(OiPr), isopropoxodimethylaluminium (DMAI)", "CH₄, methane"], "series": [{"series": "on several surfaces: AlMe₂(OiPr) monomer binds at X–H and loses Me as CH₄", "what_changes": "the surface", "here": "α-cristobalite SiO₂(101) with 4.9 NH₂ per nm²"}, {"series": "on α-cristobalite SiO₂(101) with 4.9 NH₂ per nm²: a precursor of Al binds at N–H and loses Me as CH₄", "what_changes": "the rest of the precursor", "here": "AlMe₂(OiPr) monomer"}], "method": {"slab": "The slab was cut from the bulk crystal, with two sheets of tetrahedra. Its lowest layers are held at the bulk's places, and their cut bonds are capped with H. Its top was annealed with the learned potential PET-MAD-S 1.6, and r²SCAN+rVV10 then chose among several forms. The cell has r²SCAN+rVV10's own lattice constants. Its top sheet keeps the crystal's tilts. In r²SCAN+rVV10 another pattern of tilts is lower, by 9 meV for each NH₂. For this record DFT relaxed all but the 40 held atoms of the slab's 120 (Si₃₂N₈H₂₄O₅₆), in a periodic cell of 12.86 by 12.86 Å at 99° (1.63 nm²) that is 25 Å high.", "dft": "Plane-wave PAW DFT in our DFT code, with a cutoff of 540 eV (around which the plane waves fade out), the Γ point alone, Gaussian smearing of 0.01 eV and a dipole correction. Each gas is one molecule in a box, at the same cutoff. Structures were converged on r²SCAN+rVV10's own forces, to 0.03 eV/Å unless a doubt says otherwise, by our optimiser, in which a learned potential only chooses the next point. Each energy is then a single point with a search for lower electronic states, magnetic ones included. The values in HSE06-D3(BJ), rev-vdW-DF2, RPBE and ωB97M-V are such single points on r²SCAN+rVV10's structures, and not those methods' own minima or saddles. RPBE has no dispersion term, so can put a state that dispersion binds, as it does a large adsorbed molecule, far too high.", "search": "Paths were searched with the potential PET-MAD (PET-MAD-S 1.6, learned from r²SCAN without spin), with D3(BJ) added. From 16 choices of reacting atoms it relaxed 224 poses with the bonds half made, tried to climb from 32 of them to saddles, and drove the bonds from 20 other starts, and found 45 paths, repeats included. The choices were of these sorts: at an NH₂ bonded to one Si, with that group's own hydrogen; at an NH₂ bonded to one Si, with the proton of a neighbour, an NH₂ bonded to one Si; at an NH₂ bonded to one Si, with that group's own hydrogen, from a start that also touches an NH₂ bonded to one Si. A second learned potential made 192 further searches for saddles and relaxed 200 poses of the adsorbed gas. 8 of the lowest paths were then tried in DFT. The record gives one that runs downhill from the gas if there is one, and otherwise the lowest, preferring those without side reactions. Each saddle has a negative curvature in DFT, and was followed down on both sides. A lower path, or another reaction altogether, may exist. Any barrier between the gas and the path's start wasn't searched for in DFT.", "clusters": "A value “on a cluster” is the slab's in ωB97M-V, plus the named method's less ωB97M-V's on C5H28AlN3OSi3, which is cut from each structure around the reacting atoms, with H on its 9 cut bonds. A gas is its own cluster. Those runs are our DFT code's, all-electron and scalar-relativistic, with the functionals in x2c-TZVPPall with added diffuse functions, and with no counterpoise correction. CCSD(T) is on restricted Hartree–Fock orbitals, with a frozen core and frozen natural orbitals, in x2c-TZVPPall, and MP2 adds the step to x2c-QZVPPall with diffuse functions, without extrapolating. Whatever the cluster leaves out, such as most of a molecule's binding by dispersion, stays the hybrid's. As a test of the cut, the change from r²SCAN+rVV10 to ωB97M-V in the barrier differs by 0.02 eV between cluster and slab, or 2% of that value.", "zero_point_terms": "They are harmonic, from the vibrations of 18 atoms at and around the reacting bonds, with all the others held. Each is for r²SCAN+rVV10's own states, and needn't suit a method whose value is between others. None is given for a value whose free molecule isn't wholly among those atoms.", "warnings": "The optimiser's points go through the program's interface for dynamics, which can warn of a trajectory's energy whenever the search jumps to an unrelated structure. A real change of electronic state at a given structure shows against its single point, and is then listed as a doubt."}, "known_errors": ["This sort of step missed our check against measurements. Against 4 measured apparent activation energies, of silanes with silica's OH and of water with Al–CH₃, with zero-point terms added, r²SCAN+rVV10 was off by 0.27 eV on average (31% of their mean size), and too low in 2. On the same structures the error was 0.26 eV (30%) in HSE06-D3(BJ), 0.28 eV (33%) in rev-vdW-DF2, 0.48 eV (56%) in RPBE. Of 5 differences over 0.3 eV between those cases, r²SCAN+rVV10 had the right sign in 3, and was off by 0.45 eV (55%) on average. One reference was measured in supercritical CO₂, and one is our slope through two measured rates. No barrier of a metal precursor, or on a nitride, was checked. As a rough test of energies, one molecule's ligand exchanges in r²SCAN+rVV10 released this share of a whole cycle's measured heat, which includes the film's condensation: 72% for Al₂O₃.", "In 97 random steps of this kind, searched with one potential, a second search with twice the tries found a path more than 0.1 eV lower, or one with no barrier, in 16, where barriers averaged 0.9 eV. Three slower ones hadn't ended, and neither search can find a mechanism that wasn't among its routes.", "On our structures, mostly of non-metals, VASP's single points repeated 133 of r²SCAN+rVV10's barriers to 0.008 eV on average (1% of their mean size), and 159 reaction energies to 0.012 eV (1%). A finer k-mesh moved such values by under 0.01 eV on average (under 1%), and by 0.17 eV at most.", "Energies are electronic ones, extrapolated to no smearing, with no zero-point, thermal or entropy terms and no spin–orbit coupling. They hold for this slab and coverage, and the slab's size wasn't varied for this case."], "reacting_bonds": {"site_and_mechanism": "at an NH₂ bonded to one Si, with that group's own hydrogen, from a start that also touches an NH₂ bonded to one Si", "bonds_to_form": ["H120–C126", "Al121–N112"], "bonds_to_break": ["N112–H120", "Al121–C126"], "pairs_that_the_search_drew_together": ["Al121–N99"]}, "outcome": "One saddle was found on the path.", "values": [{"quantity": "barrier", "definition": "The energy of the saddle less that of the adsorbed complex. The path itself starts 0.13 eV above the latter, and no barrier between those two was calculated.", "eV": {"r²SCAN+rVV10": 1.29, "CCSD(T) on a cluster": 1.48, "HSE06-D3(BJ)": 1.37, "rev-vdW-DF2": 1.31, "RPBE": 1.48, "ωB97M-V": 1.45}, "agreement": "The slab's 4 methods with dispersion span 0.16 eV, or 12% of r²SCAN+rVV10's value.", "zero_point_term_to_add_eV": {"r²SCAN+rVV10": -0.07}}, {"quantity": "saddle's energy from the gas", "definition": "The energy of the saddle less that of the reactants apart. It's negative where the saddle lies below the gas's level.", "eV": {"r²SCAN+rVV10": -0.37, "CCSD(T) on a cluster": -0.16, "HSE06-D3(BJ)": -0.34, "rev-vdW-DF2": -0.15, "RPBE": 1.01, "ωB97M-V": -0.17}, "agreement": "The slab's 4 methods with dispersion agree on the sign, and span 0.22 eV, or 59% of r²SCAN+rVV10's value. RPBE, without dispersion, has the opposite sign to r²SCAN+rVV10."}, {"quantity": "reverse barrier", "definition": "The energy of the saddle less that of the path's end.", "eV": {"r²SCAN+rVV10": 2.07, "CCSD(T) on a cluster": 2.29, "HSE06-D3(BJ)": 2.11, "rev-vdW-DF2": 2.05, "RPBE": 2.22, "ωB97M-V": 2.22}, "agreement": "The slab's 4 methods with dispersion span 0.17 eV, or 8% of r²SCAN+rVV10's value.", "zero_point_term_to_add_eV": {"r²SCAN+rVV10": -0.09}}, {"quantity": "adsorption energy", "definition": "The energy of the adsorbed complex less that of the reactants apart. It's negative where the gas binds, before it reacts. Only places near the reacting sites were searched.", "eV": {"r²SCAN+rVV10": -1.66, "CCSD(T) on a cluster": -1.64, "HSE06-D3(BJ)": -1.7, "rev-vdW-DF2": -1.46, "RPBE": -0.47, "ωB97M-V": -1.62}, "agreement": "The slab's 4 methods with dispersion agree on the sign, and span 0.24 eV, or 14% of r²SCAN+rVV10's value. RPBE, without dispersion, has the same sign as r²SCAN+rVV10."}, {"quantity": "reaction energy", "definition": "The energy of the products apart less that of the reactants apart. It's negative where the step releases energy. The surface after was relaxed from this path's end, and may not be in its lowest form.", "eV": {"r²SCAN+rVV10": -2.28, "CCSD(T) on a cluster": -2.29, "HSE06-D3(BJ)": -2.28, "rev-vdW-DF2": -2.05, "RPBE": -1.25, "ωB97M-V": -2.23}, "agreement": "The slab's 4 methods with dispersion agree on the sign, and span 0.23 eV, or 10% of r²SCAN+rVV10's value. RPBE, without dispersion, has the same sign as r²SCAN+rVV10."}, {"quantity": "reaction energy to the lowest product found", "definition": "The same equation's energy, to the lowest product of a separate search over sites and conformers, which a learned potential proposed and DFT relaxed. No path to that product was calculated. This case's series take this value. Its route or site, before it relaxed: at an NH₂ bonded to one Si, with the proton of a neighbour, an NH₂ bonded to one Si. In it N99 is bonded to H103, H116, Si75 and Al121; N112 is bonded to H120, Si84 and Al121; H116 is bonded to N99; Al121 is bonded to O133, N112, C126 and N99.", "eV": {"r²SCAN+rVV10": -2.39, "HSE06-D3(BJ)": -2.38, "rev-vdW-DF2": -2.16, "RPBE": -1.37, "ωB97M-V": -2.33}, "agreement": "The slab's 4 methods with dispersion agree on the sign, and span 0.23 eV, or 10% of r²SCAN+rVV10's value. RPBE, without dispersion, has the same sign as r²SCAN+rVV10."}, {"quantity": "reaction energy before anything leaves", "definition": "The energy of the path's end less that of the reactants apart.", "eV": {"r²SCAN+rVV10": -2.43, "CCSD(T) on a cluster": -2.44, "HSE06-D3(BJ)": -2.45, "rev-vdW-DF2": -2.2, "RPBE": -1.2, "ωB97M-V": -2.38}, "agreement": "The slab's 4 methods with dispersion agree on the sign, and span 0.25 eV, or 10% of r²SCAN+rVV10's value. RPBE, without dispersion, has the same sign as r²SCAN+rVV10."}, {"quantity": "desorption energy of what leaves", "definition": "The energy of the products apart less that of the path's end. It includes the surface's relaxation afterwards, and no barrier to it was searched for.", "eV": {"r²SCAN+rVV10": 0.15, "CCSD(T) on a cluster": 0.16, "HSE06-D3(BJ)": 0.17, "rev-vdW-DF2": 0.14, "RPBE": -0.05, "ωB97M-V": 0.15}, "agreement": "The slab's 4 methods with dispersion agree on the sign, and span 0.03 eV, or 20% of r²SCAN+rVV10's value. RPBE, without dispersion, has the opposite sign to r²SCAN+rVV10.", "zero_point_term_to_add_eV": {"r²SCAN+rVV10": -0.04}}], "rate_constants": {"about": "log₁₀ of rates in s⁻¹ over one saddle at one site, by harmonic transition-state theory. Each takes its method's energies, and r²SCAN+rVV10's quantum vibrations of the atoms that the zero-point terms cover, with those under 50 cm⁻¹ raised to that. The spread is that of the methods with dispersion. It isn't the whole error, since tunnelling, other paths, anharmonic motion and the other atoms' entropy are left out. None is given where a barrier is too low for the theory, or from a molecule that the method binds by under 3kT. They haven't been checked against measurements, and aren't rates of growth or etching.", "tables": [{"of": "From the adsorbed complex over the saddle. The molecule can desorb instead, so this doesn't rank gases by how readily they react.", "rates": [{"celsius": 100, "log10_per_second": {"r²SCAN+rVV10": -4.4, "CCSD(T) on a cluster": -6.9, "HSE06-D3(BJ)": -5.4, "rev-vdW-DF2": -4.6, "RPBE": -6.9, "ωB97M-V": -6.5}, "spread_in_decades": 2.5}, {"celsius": 200, "log10_per_second": {"r²SCAN+rVV10": -0.9, "CCSD(T) on a cluster": -2.9, "HSE06-D3(BJ)": -1.7, "rev-vdW-DF2": -1.1, "RPBE": -2.9, "ωB97M-V": -2.6}, "spread_in_decades": 2.0}, {"celsius": 300, "log10_per_second": {"r²SCAN+rVV10": 1.3, "CCSD(T) on a cluster": -0.3, "HSE06-D3(BJ)": 0.7, "rev-vdW-DF2": 1.2, "RPBE": -0.3, "ωB97M-V": -0.1}, "spread_in_decades": 1.6}, {"celsius": 400, "log10_per_second": {"r²SCAN+rVV10": 2.9, "CCSD(T) on a cluster": 1.5, "HSE06-D3(BJ)": 2.3, "rev-vdW-DF2": 2.8, "RPBE": 1.5, "ωB97M-V": 1.7}, "spread_in_decades": 1.4}]}, {"of": "Backwards from the path's end over the saddle. The molecule can desorb instead, so this doesn't rank gases by how readily they react.", "rates": [{"celsius": 100, "log10_per_second": {"r²SCAN+rVV10": -15.9, "CCSD(T) on a cluster": -18.8, "HSE06-D3(BJ)": -16.5, "rev-vdW-DF2": -15.6, "RPBE": null, "ωB97M-V": -17.9}, "spread_in_decades": 3.2}, {"celsius": 200, "log10_per_second": {"r²SCAN+rVV10": null, "CCSD(T) on a cluster": null, "HSE06-D3(BJ)": -10.8, "rev-vdW-DF2": null, "RPBE": null, "ωB97M-V": null}}]}]}, "states": {"about": "All of these are r²SCAN+rVV10's, unless a key names another method. An atom's number is its place in the cell, and a bonded neighbour is any atom within about 1.3 times the sum of the covalent radii, which at a saddle can be a mere contact. Energies count from the surface before the step, with any arriving gas far away. An imaginary wavenumber is from DFT's curvature along a direction that the optimiser's model gave, so its size is a lower limit. Stiff vibrations are the harmonic ones above 1300 cm⁻¹, of the atoms around the reacting bonds alone. A slab's gap and edges are those of the whole thin slab at its k-points, surface states and underside included, so they aren't the material's own. Where a molecule has no bound empty level, its LUMO is a state of its box. The dipole is the whole cell's, and is positive where its positive end is on top.", "in_order": [{"state": "the surface before the step", "is": "a minimum", "lengths_Å": {"N112–H120": 1.01}, "stiff_vibrations_per_cm": [1569, 1602, 3453, 3489, 3603, 3639], "bonded_neighbours_Å": {"N99": "H107 1.01, H103 1.02, Si75 1.71", "N112": "H120 1.01, H116 1.01, Si84 1.71", "H120": "N112 1.01"}, "bader_charges_e": {"N99": -1.59, "N112": -1.59, "H120": 0.39}, "gap_eV": {"r²SCAN+rVV10": 5.43, "HSE06-D3(BJ)": 6.09}, "band_edges_from_the_vacuum_eV": {"r²SCAN+rVV10": {"highest_filled": -5.94, "lowest_empty": -0.5}, "HSE06-D3(BJ)": {"highest_filled": -6.7, "lowest_empty": -0.61}}, "dipole_e_Å": 1.29}, {"state": "the arriving gas", "is": "a molecule of AlC₅H₁₃O", "lengths_Å": {"Al121–C126": 1.95}, "bonded_neighbours_Å": {"Al121": "O133 1.70, C122 1.94, C126 1.95", "C126": "H127 1.09, H129 1.09, H128 1.09, Al121 1.95"}, "bader_charges_e": {"Al121": 2.4, "C126": -0.75}, "homo_lumo_gap_eV": {"r²SCAN+rVV10": 5.97, "HSE06-D3(BJ)": 6.39}}, {"state": "the adsorbed complex", "is": "a minimum off the path, the lowest that was found with the gas whole, which may lie at another site", "energy_eV": -1.66, "lengths_Å": {"Al121–C126": 1.99, "Al121–N111": 2.0, "Al121–Si83": 3.31}, "bonded_neighbours_Å": {"Si83": "O87 1.61, O77 1.61, O59 1.62, N111 1.76", "N111": "H119 1.03, H115 1.03, Si83 1.76, Al121 2.00", "Al121": "O133 1.77, C122 1.97, C126 1.99, N111 2.00", "C126": "H128 1.09, H129 1.10, H127 1.10, Al121 1.99"}, "bader_charges_e": {"Si83": 3.32, "N111": -1.71, "Al121": 2.46, "C126": -0.69, "sum over the atoms from the gas": -0.01}, "gap_eV": {"r²SCAN+rVV10": 4.38, "HSE06-D3(BJ)": 5.03}, "dipole_e_Å": 0.52, "other_bonds_since_the_reactants": "N111–Al121 formed"}, {"state": "the path's start", "is": "a minimum", "energy_eV": -1.53, "lengths_Å": {"H120–C126": 3.45, "Al121–N112": 1.99, "N112–H120": 1.03, "Al121–C126": 1.98, "Al121–N99": 4.06}}, {"state": "the saddle", "is": "a saddle", "energy_eV": -0.37, "lengths_Å": {"H120–C126": 1.52, "Al121–N112": 1.95, "N112–H120": 1.22, "Al121–C126": 2.26, "Al121–N99": 2.36}, "angles_deg": {"N112–H120–C126": 156, "Al121–C126–H120": 54, "H120–N112–Al121": 67, "C126–Al121–N112": 79}, "imaginary_wavenumber_per_cm": 1097, "bonded_neighbours_Å": {"N99": "H107 1.02, H103 1.02, Si75 1.75, Al121 2.36", "N112": "H116 1.03, H120 1.22, Si84 1.71, Al121 1.95", "H120": "N112 1.22, Al121 1.85", "Al121": "O133 1.75, H120 1.85, N112 1.95, N99 2.36, C122 1.98, C126 2.26", "C126": "H129 1.10, H127 1.10, H128 1.10, Al121 2.26"}, "bader_charges_e": {"N99": -1.61, "N112": -1.86, "H120": 0.41, "Al121": 2.49, "C126": -0.54}, "gap_eV": {"r²SCAN+rVV10": 4.18, "HSE06-D3(BJ)": 4.76}, "dipole_e_Å": 0.53}, {"state": "the path's end", "is": "a minimum", "energy_eV": -2.43, "lengths_Å": {"H120–C126": 1.09, "Al121–N112": 1.82, "N112–H120": 2.82, "Al121–C126": 4.37, "Al121–N99": 2.05}, "bonded_neighbours_Å": {"N99": "H107 1.02, H103 1.03, Si75 1.78, Al121 2.05", "N112": "H116 1.02, Si84 1.67, Al121 1.82", "H120": "C126 1.09", "Al121": "O133 1.75, N112 1.82, N99 2.05, C122 1.97", "C126": "H128 1.09, H127 1.09, H120 1.09, H129 1.09"}, "bader_charges_e": {"N99": -1.66, "N112": -2.02, "H120": 0.03, "Al121": 2.5, "C126": -0.01}, "gap_eV": {"r²SCAN+rVV10": 4.79, "HSE06-D3(BJ)": 5.5}, "dipole_e_Å": 0.72}, {"state": "the surface after the step", "is": "a minimum", "lengths_Å": {"Al121–N112": 1.82, "Al121–N99": 2.05}, "bonded_neighbours_Å": {"N99": "H107 1.02, H103 1.03, Si75 1.78, Al121 2.05", "N112": "H116 1.02, Si84 1.67, Al121 1.82", "Al121": "O133 1.75, N112 1.82, N99 2.05, C122 1.97"}, "bader_charges_e": {"N99": -1.66, "N112": -2.02, "Al121": 2.5}, "gap_eV": {"r²SCAN+rVV10": 4.77, "HSE06-D3(BJ)": 5.48}, "band_edges_from_the_vacuum_eV": {"r²SCAN+rVV10": {"highest_filled": -5.76, "lowest_empty": -0.99}, "HSE06-D3(BJ)": {"highest_filled": -6.48, "lowest_empty": -1.0}}, "dipole_e_Å": 0.7}, {"state": "the leaving gas", "is": "a molecule of CH₄", "lengths_Å": {"H120–C126": 1.09}, "bonded_neighbours_Å": {"H120": "C126 1.09", "C126": "H128 1.09, H120 1.09, H127 1.09, H129 1.09"}, "bader_charges_e": {"H120": -0.01, "C126": 0.02}, "homo_lumo_gap_eV": {"r²SCAN+rVV10": 9.74, "HSE06-D3(BJ)": 10.18}}]}, "structures": {"about": "Positions in Å of the reacting groups and the atoms that hold them, with the vacuum along +z. The slab is periodic in its plane, so two bonded atoms may be printed a cell apart. The minima and saddles are r²SCAN+rVV10's.", "the path's start": "Si75 8.70 4.29 12.37; Si84 12.51 5.91 12.72; N99 8.98 4.94 13.93; H103 8.75 5.92 14.07; H107 8.70 4.40 14.74; N112 12.06 5.08 14.21; H116 11.03 5.00 14.16; H120 12.39 4.11 14.19; Al121 12.34 5.80 16.04; C122 11.63 4.32 17.14; H123 12.21 3.40 17.04; H124 10.59 4.07 16.87; H125 11.61 4.56 18.21; C126 14.28 6.17 16.22; H127 14.87 5.26 16.08; H128 14.55 6.55 17.21; H129 14.64 6.89 15.48; C130 10.35 8.85 17.47; C131 11.61 8.32 16.80; C132 12.31 9.40 15.98; O133 11.31 7.22 15.97; H134 10.59 9.65 18.18; H135 9.84 8.05 18.00; H136 9.67 9.26 16.72; H137 12.30 8.01 17.61; H138 13.21 8.97 15.54; H139 11.65 9.73 15.17; H140 12.58 10.26 16.60", "the saddle": "Si75 8.72 4.31 12.41; Si84 12.51 5.86 12.73; N99 8.92 5.02 13.99; H103 8.67 6.02 13.98; H107 8.31 4.59 14.67; N112 12.17 4.94 14.14; H116 12.34 3.94 13.96; H120 12.59 5.07 15.27; Al121 10.76 5.01 15.48; C122 10.01 3.29 16.11; H123 9.71 2.64 15.28; H124 9.10 3.45 16.72; H125 10.70 2.72 16.74; C126 12.60 4.92 16.79; H127 13.08 3.93 16.84; H128 11.94 4.96 17.66; H129 13.37 5.67 16.96; C130 9.89 8.46 17.41; C131 10.91 7.59 16.69; C132 11.86 8.43 15.84; O133 10.25 6.63 15.87; H134 10.39 9.13 18.11; H135 9.19 7.83 17.97; H136 9.32 9.06 16.70; H137 11.50 7.07 17.45; H138 12.62 7.79 15.36; H139 11.32 8.96 15.06; H140 12.38 9.16 16.46", "the path's end": "Si75 8.70 4.32 12.35; Si84 12.50 5.85 12.78; N99 8.85 5.06 13.96; H103 8.56 6.05 13.91; H107 8.18 4.63 14.60; N112 12.09 5.00 14.17; H116 12.49 4.07 14.19; H120 14.09 4.34 16.04; Al121 10.54 5.08 15.12; C122 10.24 3.51 16.25; H123 10.01 2.62 15.65; H124 9.42 3.63 16.96; H125 11.13 3.25 16.85; C126 14.28 3.77 16.95; H127 13.92 2.75 16.83; H128 13.75 4.24 17.77; H129 15.35 3.76 17.17; C130 10.55 7.88 17.83; C131 11.24 7.34 16.59; C132 11.91 8.45 15.79; O133 10.27 6.68 15.78; H134 11.26 8.38 18.49; H135 10.08 7.06 18.39; H136 9.77 8.59 17.54; H137 12.02 6.63 16.90; H138 12.42 8.05 14.91; H139 11.17 9.18 15.46; H140 12.65 8.97 16.41"}, "run_times": ["search for the step's paths with the learned potential PET-MAD and D3(BJ) (140 atoms): 5,454 s on 16 vCPUs (AMD EPYC).", "first guesses at the step's saddles with the learned potential PET-MAD and D3(BJ) (140 atoms): 757 s on 16 vCPUs (AMD EPYC).", "searches for saddles and their ends with a learned potential, and not DFT, 3 runs (140 atoms): 51 to 345 s each on one shared H100.", "turning groups about their bonds, with no energies: 4 s on 4 vCPUs (AMD EPYC).", "relaxations with a learned potential, and not DFT, 2 runs (135 to 140 atoms): 50 to 53 s each on one shared H100.", "checks of the proposed structures with the learned potential PET-MAD and D3(BJ), 2 runs (140 atoms): 55 to 511 s each on 8 vCPUs (AMD EPYC).", "r²SCAN+rVV10 relaxation in our DFT code, with the learned potential PET-MAD choosing the steps, 10 runs (120 to 140 atoms): 29 to 98 s each on 16 vCPUs (AMD EPYC, Intel Xeon).", "r²SCAN+rVV10 single point in our DFT code, with a search for lower electronic states, 13 runs (120 to 140 atoms): 41 to 181 s each on 16 vCPUs (AMD EPYC, Intel Xeon).", "r²SCAN+rVV10 relaxation of a molecule in our DFT code, with the learned potential PET-MAD choosing the steps, 3 runs (5 to 20 atoms): 15 to 46 s each on 8 vCPUs (AMD EPYC).", "r²SCAN+rVV10 single point of a molecule in our DFT code, with a search for lower electronic states, 3 runs (5 to 20 atoms): 13 to 35 s each on 8 vCPUs (AMD EPYC).", "r²SCAN+rVV10 search for saddles and their ends in our DFT code, with the learned potential PET-MAD choosing the steps (140 atoms): 1,445 s on 16 vCPUs (AMD EPYC).", "search for the lowest product with the learned potential PET-MAD and D3(BJ) (140 atoms): 811 s on 16 vCPUs (AMD EPYC).", "rev-vdW-DF2 single point in our DFT code, with a search for lower electronic states, 2 runs (120 to 135 atoms): 29 to 44 s each on 16 vCPUs (AMD EPYC).", "RPBE single point in our DFT code, with a search for lower electronic states, 2 runs (120 to 135 atoms): 19 to 33 s each on 16 vCPUs (AMD EPYC).", "HSE06-D3(BJ) single point in our DFT code, with a search for lower electronic states (135 atoms): 16 s on one H100.", "ωB97M-V single point in our DFT code, with a search for lower electronic states (135 atoms): 28 s on one H100.", "rev-vdW-DF2 single point of a molecule in our DFT code, with a search for lower electronic states, 2 runs (5 to 20 atoms): 14 to 29 s each on 8 vCPUs (AMD EPYC).", "RPBE single point of a molecule in our DFT code, with a search for lower electronic states, 2 runs (5 to 20 atoms): 6 to 18 s each on 8 vCPUs (AMD EPYC).", "HSE06-D3(BJ) single point of a molecule in our DFT code, with a search for lower electronic states (20 atoms): 15 s on one H200.", "ωB97M-V single point of a molecule in our DFT code, with a search for lower electronic states (20 atoms): 18 s on one H200.", "HSE06-D3(BJ) single point of a molecule in our DFT code, with a search for lower electronic states (5 atoms): 14 s on 8 vCPUs (AMD EPYC).", "ωB97M-V single point of a molecule in our DFT code, with a search for lower electronic states (5 atoms): 30 s on 8 vCPUs (AMD EPYC).", "HSE06-D3(BJ) single point in our DFT code, with a search for lower electronic states (120 atoms): 15 s on one H200.", "ωB97M-V single point in our DFT code, with a search for lower electronic states (120 atoms): 28 s on one H200.", "rev-vdW-DF2 single points on 4 structures in our DFT code, with a search for lower electronic states (140 atoms): 201 s on 16 vCPUs (AMD EPYC).", "RPBE single points on 4 structures in our DFT code, with a search for lower electronic states (140 atoms): 312 s on 16 vCPUs (Intel Xeon).", "HSE06-D3(BJ) single points on 4 structures in our DFT code, with a search for lower electronic states (140 atoms): 60 s on one H100.", "ωB97M-V single points on 4 structures in our DFT code, with a search for lower electronic states (140 atoms): 111 s on one H100.", "r²SCAN+rVV10 force constants by finite differences in our DFT code, 5 runs (120 to 140 atoms): 297 to 1,209 s each on 16 vCPUs (AMD EPYC).", "r²SCAN+rVV10 force constants by finite differences in our DFT code, 2 runs (5 to 20 atoms): 59 to 292 s each on 8 vCPUs (AMD EPYC).", "single points of a molecule or a capped cluster in HSE06-D3(BJ), ωB97M-V, r²SCAN+rVV10, in a triple-zeta basis, in our DFT code, 7 runs (5 to 41 atoms): 3 to 80 s each on 8 vCPUs (AMD EPYC, Intel Xeon).", "CCSD(T) of a molecule or a capped cluster in a triple-zeta basis, with MP2 in a quadruple-zeta one, in our DFT code, 2 runs (20 to 21 atoms): 32 to 46 s each on 16 vCPUs (AMD EPYC).", "CCSD(T) of a molecule or a capped cluster in a triple-zeta basis, with MP2 in a quadruple-zeta one, in our DFT code, 4 runs (36 to 41 atoms): 359 to 710 s each on 32 vCPUs (AMD EPYC).", "CCSD(T) of a molecule or a capped cluster in a triple-zeta basis, with MP2 in a quadruple-zeta one, in our DFT code (5 atoms): 4 s on 8 vCPUs (AMD EPYC)."]}